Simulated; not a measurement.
{"formula": "C6H8Cl3NO", "space_group": "P2_1/c", "property": "electric field gradients and quadrupole couplings", "method": {"name": "r²SCAN+rVV10", "program": "dft", "known_error": "In our tests on 74 crystals, 83 quadrupole couplings of various elements lay typically 10% from the measured ones, and within 25% four times in five, though small ones can be far off."}, "notes": ["The gradients are for atoms at rest. Vzz is the tensor's principal value of largest size. A coupling is the size of eQVzz/h, for the isotope's tabulated quadrupole moment Q (Stone, IAEA, INDC(NDS)-0833, 2021). A site's number counts its element's sites in the structure's order.", "Our tests had no ²H, and no ¹⁴N in a molecule. Where water or a CH₃, NH₃ or NH₄ group turns, a measured coupling is an average, and can be far smaller.", "The remaining notes are on the crystal's structure and ground state.", "In a crystal of molecules, the gap in r²SCAN+rVV10 was typically 35 to 45% narrower than by G₀W₀ in our tests."], "caution": "Some of these results are doubtful; see the notes after them.", "values": {"sites": {"C1": {"Vzz_1e21_V_per_m2": -3.05, "asymmetry": 0.88}, "C2": {"Vzz_1e21_V_per_m2": 2.64, "asymmetry": 0.27}, "C3": {"Vzz_1e21_V_per_m2": -2.48, "asymmetry": 0.67}, "C4": {"Vzz_1e21_V_per_m2": 2.78, "asymmetry": 0.26}, "C5": {"Vzz_1e21_V_per_m2": 2.31, "asymmetry": 0.25}, "C6": {"Vzz_1e21_V_per_m2": -3.27, "asymmetry": 0.57}, "H1": {"Vzz_1e21_V_per_m2": 2.38, "asymmetry": 0.05, "isotope": "2H", "quadrupole_coupling_size_MHz": 0.164, "highest_NQR_line_MHz": 0.125}, "H2": {"Vzz_1e21_V_per_m2": 2.86, "asymmetry": 0.07, "isotope": "2H", "quadrupole_coupling_size_MHz": 0.197, "highest_NQR_line_MHz": 0.151}, "H3": {"Vzz_1e21_V_per_m2": 2.65, "asymmetry": 0.05, "isotope": "2H", "quadrupole_coupling_size_MHz": 0.183, "highest_NQR_line_MHz": 0.139}, "H4": {"Vzz_1e21_V_per_m2": 1.82, "asymmetry": 0.04, "isotope": "2H", "quadrupole_coupling_size_MHz": 0.126, "highest_NQR_line_MHz": 0.096}, "H5": {"Vzz_1e21_V_per_m2": 2.78, "asymmetry": 0.06, "isotope": "2H", "quadrupole_coupling_size_MHz": 0.192, "highest_NQR_line_MHz": 0.147}, "H6": {"Vzz_1e21_V_per_m2": 2.8, "asymmetry": 0.08, "isotope": "2H", "quadrupole_coupling_size_MHz": 0.193, "highest_NQR_line_MHz": 0.149}, "H7": {"Vzz_1e21_V_per_m2": 3.58, "asymmetry": 0.13, "isotope": "2H", "quadrupole_coupling_size_MHz": 0.247, "highest_NQR_line_MHz": 0.194}, "H8": {"Vzz_1e21_V_per_m2": 3.72, "asymmetry": 0.13, "isotope": "2H", "quadrupole_coupling_size_MHz": 0.257, "highest_NQR_line_MHz": 0.201}, "O": {"Vzz_1e21_V_per_m2": -14.2, "asymmetry": 0.74, "isotope": "17O", "quadrupole_coupling_size_MHz": 8.77, "highest_NQR_line_MHz": 2.42}, "N": {"Vzz_1e21_V_per_m2": 3.34, "asymmetry": 0.54, "isotope": "14N", "quadrupole_coupling_size_MHz": 1.65, "highest_NQR_line_MHz": 1.46}, "Cl1": {"Vzz_1e21_V_per_m2": 35.8, "asymmetry": 0.1, "Vzz_axis": "towards a neighbouring C", "isotope": "35Cl", "quadrupole_coupling_size_MHz": 70.7, "highest_NQR_line_MHz": 35.4}, "Cl2": {"Vzz_1e21_V_per_m2": 2.19, "asymmetry": 0.37, "Vzz_axis": "at 17° to the line to its nearest atom, an H", "isotope": "35Cl", "quadrupole_coupling_size_MHz": 4.32, "highest_NQR_line_MHz": 2.21}, "Cl3": {"Vzz_1e21_V_per_m2": 35.7, "asymmetry": 0.12, "Vzz_axis": "towards a neighbouring C", "isotope": "35Cl", "quadrupole_coupling_size_MHz": 70.5, "highest_NQR_line_MHz": 35.3}}}, "structure": {"cell": {"a": 7.527, "b": 6.321, "c": 19.809, "beta": 106.3}, "sites": [["C", "4e", 0.1411, 0.1709, 0.4367], ["C", "4e", 0.1719, 0.1974, 0.5086], ["C", "4e", 0.2039, 0.5108, 0.9109], ["C", "4e", 0.2626, 0.0411, 0.5547], ["C", "4e", 0.2947, 0.6682, 0.9565], ["C", "4e", 0.3223, 0.6405, 0.0282], ["H", "4e", 0.0366, 0.5925, 0.8132], ["H", "4e", 0.1241, 0.1609, 0.0289], ["H", "4e", 0.1903, 0.0968, 0.3097], ["H", "4e", 0.2631, 0.6551, 0.825], ["H", "4e", 0.2842, 0.0606, 0.6107], ["H", "4e", 0.3443, 0.6916, 0.436], ["H", "4e", 0.3434, 0.5469, 0.2804], ["H", "4e", 0.513, 0.6998, 0.298], ["O", "4e", 0.3994, 0.6663, 0.3103], ["N", "4e", 0.1724, 0.5401, 0.8361], ["Cl", "4e", 0.0234, 0.1373, 0.879], ["Cl", "4e", 0.2224, 0.2252, 0.7212], ["Cl", "4e", 0.4344, 0.6647, 0.586]], "relaxed_in": "r²SCAN+rVV10", "starting_structure": "a measured one from the Crystallography Open Database"}, "ground_state": {"method": "r²SCAN+rVV10", "program": "dft", "energy_above_hull_meV_per_atom": 184, "magnetic_order": "none"}, "notes_on_the_results": {"notes": ["By Löwdin's projections, Cl1's p orbital along the axis of Vzz holds 1.26 electrons, and the two across it 1.93 each on average; Cl2's p orbital along the axis of Vzz holds 1.85 electrons, and the two across it 1.90 each on average; Cl3's p orbital along the axis of Vzz holds 1.25 electrons, and the two across it 1.94 each on average. These counts move charge from anions to cations, so they compare only between sites with like neighbours, and to about 0.03 electron. In our tests such counts followed large changes of a gradient, but not always those of about 10%.", "Where the asymmetry is near 1, Vzz's sign and axis say little."]}, "run_times": {"this_property": ["r²SCAN+rVV10 single point with electric field gradients (76 atoms, 50 k-points): 34 s on 16 vCPUs (Intel Xeon).", "r²SCAN+rVV10 single point (76 atoms, 50 k-points): 46 s on 16 vCPUs (Intel Xeon).", "Together these used 21 vCPU-minutes."]}}